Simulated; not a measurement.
{"formula": "CrAu6Ga", "space_group": "Fmmm", "property": "relaxed structure and formation energy", "method": {"name": "r²SCAN", "program": "dft", "known_error": "On magnetic metals in our tests, it missed measured formation enthalpies by 0.08 eV per atom and volumes by 2% on average. Its competing phases and elements may have used any of our builds. Put on one zero, their energies agreed within 0.13 meV per atom in nine of ten, but about one magnetic run in fifty ended in another state."}, "notes": ["A learned potential took the relaxation's first steps, and DFT finished it. No distortion of lower symmetry was looked for, except any that an order of spins or orbitals brings, so the crystal may be unstable against one.", "The values with spin–orbit coupling rest on a further run, with no atom moved and the spins started along c. All the others leave it out.", "The hull is built from a list of measured and predicted phases of these elements, in the same method. Most of those were relaxed by a learned potential and then loosely by DFT, which in a few left the potential's cell as it was.", "In our tests the cohesive energies of 22 transition metals missed by 0.4 eV per atom on average, and a compound carries its elements' errors in proportion.", "The states at the Fermi level are averaged over about 0.1 eV.", "A label such as Au1 counts that element's sites, in the structure's order.", "The formation energy is relative to antiferromagnetic bcc Cr, fcc Au and α-Ga.", "Our list of phases has no other structure of this formula, so none was compared.", "r²SCAN puts the magnetic metals Cr, Fe and Co too low in energy beside many of their compounds, so one that has been made can seem unstable, most of all where that element is among its competing phases. In our tests, the formation energies of CoSb, Co₂P, Zr₂Co, HfCo₂, FeGe, FeSi and Cr₃Si lay about 0.1 to 0.2 eV per atom above measured ones, but those of Pt's alloys with Cr or Fe (CrPt₃, FePt, FePt₃ and Fe₃Pt) lay about as far below.", "r²SCAN can give a metal moments that are too large, or that the real one lacks, and can choose the wrong order."], "caution": "Some of these results are doubtful; see the notes after them.", "structure": {"cell": {"a": 6.05, "b": 7.238, "c": 12.431}, "sites": [["Cr", "4a", 0, 0, 0], ["Au", "8i", 0, 0, 0.2467], ["Au", "16j", 0.25, 0.25, 0.1177], ["Ga", "4b", 0, 0, 0.5]], "relaxed_in": "r²SCAN", "before_relaxation": {"source": "a calculated one from the Alexandria database", "space_group": "Fmmm", "cell": {"a": 6.365, "b": 7.205, "c": 12.229}, "sites": [["Cr", "4a", 0, 0, 0], ["Au", "8i", 0, 0, 0.2462], ["Au", "16j", 0.25, 0.25, 0.1182], ["Ga", "4b", 0, 0, 0.5]]}}, "values": {"formation_energy_eV_per_atom": -0.06, "energy_above_hull_meV_per_atom": 49, "cohesive_energy_eV_per_atom": 3.42, "band_gap_eV": 0.0, "states_at_fermi_level_per_eV_per_atom": 0.34, "unenhanced_sommerfeld_coefficient_mJ_per_K2_per_mol_of_atoms": 0.81, "density_g_per_cm3": 15.9, "volume_Å3_per_atom": 17.01, "magnetic_order": "antiferromagnetic", "kind_of_order_is_decided_in_this_method": true, "net_moment_μB_per_formula_unit": 0.0, "formation_energy_with_spin_orbit_eV_per_atom": -0.065, "band_gap_with_spin_orbit_eV": 0.0, "states_at_fermi_level_with_spin_orbit_per_eV_per_atom": 0.35, "dimensions_of_bonding": 3, "is_polar": false, "nearest_neighbours_Å": {"Au–Ga": 2.78, "Cr–Au": 2.78, "Au–Au": 2.85}, "neighbours": {"Cr": "10 Au (8 at 2.78 and 2 at 3.07 Å) and 2 Ga at 3.03 Å [cuboctahedron]", "Au1": "10 Au (4 at 2.85, 4 at 2.90 and 2 at 3.03 Å), 1 Cr at 3.07 Å and 1 Ga at 3.15 Å", "Au2": "2 Cr at 2.78 Å, 2 Ga at 2.78 Å and 8 Au at 2.85 to 3.29 Å", "Ga": "10 Au (8 at 2.78 and 2 at 3.15 Å) and 2 Cr at 3.03 Å"}, "lowest_mixture_of_other_formulas": [{"formula": "CrAu4", "space_group": "I4/m", "share_of_atoms": 0.625, "formation_energy_eV_per_atom": -0.08, "structure_is_from": "the Materials Project"}, {"formula": "Au3Ga2", "space_group": "Pnma", "share_of_atoms": 0.312, "formation_energy_eV_per_atom": -0.187, "structure_is_from": "Alexandria"}, {"formula": "Au", "share_of_atoms": 0.062}], "energy_above_that_mixture_meV_per_atom": 49}, "notes_on_the_results": {"notes": ["In its magnetic order, a distortion shifts atoms by up to 0.02 Å, which is averaged out in the structure that is given."]}, "run_times": {"relaxation_and_ground_state": ["The learned potential PET-OMat, first guess at the structure, which DFT may not use (8 atoms): 12 s on 4 vCPUs (AMD EPYC).", "r²SCAN single point, 7 runs (8 atoms, spin-polarised): from 13 s (75 k-points) to 33 s (360 k-points, light settings) on 4 vCPUs (AMD EPYC), summing to 3.2 min.", "r²SCAN single point, 17 runs (spin-polarised): from 10 s (16 atoms, 160 k-points, light settings) to 69 s (32 atoms, 192 k-points) on 16 vCPUs (AMD EPYC), summing to 8.1 min.", "r²SCAN relaxation, 8 runs (spin-polarised): from 17 s (8 atoms, 252 k-points, 7 steps) to 2.7 min (32 atoms, 192 k-points, 6 steps) on 16 vCPUs (AMD EPYC), summing to 13 min.", "r²SCAN single point with band energies (32 atoms, 192 k-points, bands at 78 k-points, spin-polarised): 2.2 min on 16 vCPUs (AMD EPYC).", "r²SCAN single point with density of states (32 atoms, 32 k-points, 256-point k-mesh for the density of states, spin-polarised): 69 s on 16 vCPUs (AMD EPYC).", "r²SCAN+SOC single point with density of states (32 atoms, 32 k-points, 256-point k-mesh for the density of states): 3.1 min on 16 vCPUs (AMD EPYC).", "Together these used 7.5 vCPU-hours."]}}